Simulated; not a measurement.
{"material": "Cu(111) on AlF₃(01−12) (rhombohedral trifluoride structure)", "family": "metal films on oxides and halides", "design": {"metal": "Cu(111)", "substrate": "AlF3(01-12)"}, "interface": "Cu(111) on AlF₃(01−12) (rhombohedral trifluoride structure)", "metal_structure": "fcc", "model": "A clean film on a clean face, at 0 K. It is strained to a common cell with at least six of its atoms to a layer, and never to a smaller one or a multiple of that, even where the two lattices match, so it usually meets the face at many different sites. The work of adhesion is the work to part them, or twice the metal's surface energy if that is less. The contact angle follows from it by the Young–Dupré equation.", "method": "r²SCAN+rVV10 with PAW at 450 eV, in the DFT code. The learned potential PET-MAD searched for the face's reconstruction and the film's placing, and DFT relaxed the lowest that it found, with the ceramic's lower half held and the film's outer layers rigid. There is no dipole correction. Each material's crystal and surface energy, and an insulator's band edges, were calculated once beforehand, and aren't among this design's timed runs.", "check_against_measurements": {"summary": "The work of adhesion was compared with published wetting, mostly read at second hand (Harding 1970, Ogino 1973, Li 1992, Gladkikh 2015, and others). Nearly all is of liquid drops, whose works were divided by 0.78, the median ratio of the liquids' measured tensions to the calculated surface energies. On 46 pairs, changes were 0.73 J/m² off, against 0.84 for predicting none, but changes of substrate alone were no better than predicting none, and Fe, Co and Ni on silica came out about 1 J/m² too low. So the least change is supported only for a change of metal. A single contact angle, fitted to all pairs, does better, at 0.60. Pairs that reacted in the laboratory were left out, though some are allowed here, such as Ti on MgO. The angle was not scored, and the height and the barrier are unchecked. Three pairs that were found later, on Y₂O₃ and BaTiO₃, were missed by 0.4 to 0.6 J/m², and leave those figures nearly as they are. Only 16 of the listed crystals were compared, so the rest are unchecked, as are films of Sb, Bi and compounds.", "properties": {"work of adhesion": {"bar": "missed, with an error in a change of 0.73 J/m² where at most 0.45 was allowed, and 73% of signs right where 80% were needed", "least_change_taken_as_resolved": "0.8 J/m²"}}, "failed": {"a work of adhesion's change between two substrates": "an error in a change of 0.68 J/m², against a bar of 0.45 and 0.60 for predicting no change"}}, "warnings": ["This face is polar, so half of its outermost plane was moved to the slab's other side. A real one may be compensated otherwise."], "work_of_adhesion_J_per_m2": 0.38, "work_to_part_J_per_m2": 0.38, "work_to_part_before_sides_relax_J_per_m2": 0.42, "work_to_part_by_PET_MAD_J_per_m2": 0.31, "given_back_as_sides_relax_J_per_m2": {"film": 0.01, "ceramic": 0.03}, "contact_angle_degrees": 143, "metal_surface_energy_J_per_m2": 1.85, "ceramic_surface_energy_mean_of_both_faces_J_per_m2": 1.2, "first_layer_above_highest_ceramic_atom_angstrom": 2.16, "first_layer_to_nearest_ceramic_atom": {"Cu–F": {"least_angstrom": 2.18, "mean_angstrom": 2.94, "film_atoms": 13, "film_atoms_near_the_least": 3, "near_means_within_angstrom": 0.35}, "Cu–Al": {"least_angstrom": 3.78, "mean_angstrom": 4.13, "film_atoms": 13, "film_atoms_near_the_least": 4, "near_means_within_angstrom": 0.35}}, "in_the_top_angstrom_of_a_cell_of_the_bare_face": "1 F", "area_angstrom2": 72.1, "film_principal_strains": [0.0499, -0.0385], "angle_as_laid_between_film_shortest_in_plane_bond_and_face_shortest_repeat_degrees": 8.5, "k_mesh": [4, 3, 1], "electron_barrier_with_HSE06_edges_eV": 2.08, "ceramic_HSE06_gap_on_its_mesh_eV": 10.71, "barrier_range_over_the_middle_atoms_eV": 1.2, "barrier_definition": "The bulk's HSE06 conduction edge, lined up on the electrostatic potential at the slab's middle atoms, less the slab's r²SCAN+rVV10 Fermi level. The range is the span of those atoms' line-ups. That span is between single sites of a thin, relaxed slab, and isn't the mean's error. In 173 test designs the innermost atoms alone moved the mean by at most about 0.25 eV.", "bulk_HSE06_and_r2SCAN_edges_seconds_on_16_CPUs": 45, "crystals": ["AlF₃ is indexed in R-3c, with a = 4.802 Å, c = 12.491 Å, as DFT relaxed it. It started from the Crystallography Open Database's entry 1000467, which PET-MAD relaxed first."], "structure_relaxed_by_PET_MAD": {"cell_angstrom": [[4.802, 5.002, 0.0], [-9.603, 5.002, 0.0], [0.0, 0.0, 29.731]], "elements": ["F", "F", "F", "F", "F", "F", "F", "F", "F", "Al", "Al", "Al", "Al", "Al", "Al", "F", "F", "F", "F", "F", "F", "F", "F", "F", "F", "F", "F", "F", "F", "F", "F", "F", "F", "Al", "Al", "Al", "Al", "Al", "Al", "F", "F", "F", "F", "F", "F", "F", "F", "F", "F", "F", "F", "F", "F", "F", "F", "F", "F", "Al", "Al", "Al", "Al", "Al", "Al", "F", "F", "F", "F", "F", "F", "F", "F", "F", "Cu", "Cu", "Cu", "Cu", "Cu", "Cu", "Cu", "Cu", "Cu", "Cu", "Cu", "Cu", "Cu", "Cu", "Cu", "Cu", "Cu", "Cu", "Cu", "Cu", "Cu", "Cu", "Cu", "Cu", "Cu", "Cu", "Cu", "Cu", "Cu", "Cu", "Cu", "Cu", "Cu", "Cu", "Cu", "Cu", "Cu", "Cu", "Cu", "Cu", "Cu", "Cu", "Cu", "Cu", "Cu", "Cu", "Cu", "Cu", "Cu", "Cu", "Cu", "Cu"], "positions_angstrom": [[-1.917, 7.201, 5.5], [-6.719, 7.201, 5.5], [-1.917, 2.199, 5.5], [-3.512, 5.631, 6.813], [-8.314, 5.631, 6.813], [1.29, 5.631, 6.813], [-3.908, 8.175, 6.856], [0.893, 3.173, 6.856], [-3.908, 3.173, 6.856], [-4.8, 9.586, 7.382], [0.002, 4.584, 7.382], [-4.8, 4.584, 7.382], [-2.433, 7.102, 7.082], [-7.235, 7.102, 7.082], [-2.433, 2.1, 7.082], [-6.246, 3.596, 7.564], [3.357, 3.596, 7.564], [-1.445, 3.596, 7.564], [-1.032, 5.992, 7.54], [-5.834, 5.992, 7.54], [-1.032, 0.99, 7.54], [-2.861, 7.006, 8.924], [-7.662, 7.006, 8.924], [-2.861, 2.004, 8.924], [-4.255, 9.516, 9.027], [0.547, 4.514, 9.027], [-4.255, 4.514, 9.027], [-0.957, 7.931, 10.357], [-5.759, 7.931, 10.357], [-0.957, 2.928, 10.357], [-1.443, 5.43, 10.357], [-6.245, 5.43, 10.357], [3.358, 5.43, 10.357], [-2.401, 6.913, 10.707], [-7.202, 6.913, 10.707], [-2.401, 1.911, 10.707], [-4.802, 9.414, 10.707], [-0.0, 4.412, 10.707], [-4.802, 4.412, 10.707], [-3.365, 8.379, 11.119], [1.438, 3.376, 11.12], [-3.366, 3.376, 11.121], [-3.831, 5.888, 11.12], [-8.633, 5.888, 11.118], [0.971, 5.889, 11.117], [-5.283, 4.315, 12.526], [-5.288, 9.323, 12.523], [-0.486, 4.307, 12.518], [-1.84, 6.806, 12.415], [-6.652, 6.797, 12.424], [-1.83, 1.819, 12.419], [-3.434, 5.3, 13.966], [-8.241, 5.292, 13.974], [1.386, 5.305, 13.886], [-3.878, 7.7, 13.886], [0.925, 2.699, 13.941], [-3.858, 2.705, 13.933], [-4.875, 9.202, 14.309], [-0.048, 4.231, 14.297], [-4.87, 4.21, 14.306], [-2.409, 6.729, 14.041], [-7.212, 6.72, 14.056], [-2.388, 1.73, 14.051], [-1.544, 8.156, 14.602], [-6.345, 8.151, 14.598], [-1.508, 3.154, 14.619], [-1.099, 5.704, 14.631], [-5.913, 5.692, 14.669], [-1.107, 0.683, 14.669], [-4.392, 9.04, 15.947], [0.484, 4.203, 15.926], [-4.382, 4.094, 15.943], [-6.46, 10.248, 18.123], [-2.74, 12.924, 18.116], [-3.834, 10.659, 18.111], [-7.923, 12.153, 18.121], [-9.041, 9.843, 18.027], [-5.378, 12.52, 18.127], [-10.531, 11.766, 18.132], [-6.824, 14.469, 18.151], [-11.97, 13.709, 18.15], [-13.068, 11.414, 18.121], [-9.404, 14.09, 18.043], [-14.57, 13.326, 18.031], [-10.885, 16.028, 18.128], [-5.267, 11.056, 20.142], [-6.36, 8.754, 20.119], [-2.684, 11.441, 20.151], [-6.749, 12.981, 20.151], [-7.88, 10.655, 20.119], [-4.159, 13.37, 20.121], [-9.329, 12.611, 20.124], [-10.423, 10.287, 20.133], [-10.787, 14.531, 20.131], [-11.912, 12.213, 20.156], [-8.241, 14.901, 20.128], [-13.402, 14.134, 20.124], [-14.492, 11.847, 20.122], [-4.084, 11.875, 22.175], [-5.192, 9.567, 22.175], [-6.3, 7.258, 22.175], [-5.561, 13.799, 22.175], [-6.669, 11.49, 22.175], [-7.777, 9.182, 22.175], [-8.146, 13.414, 22.175], [-9.255, 11.106, 22.175], [-9.624, 15.338, 22.175], [-10.732, 13.03, 22.175], [-11.84, 10.721, 22.175], [-12.209, 14.954, 22.175], [-13.317, 12.645, 22.175], [-6.546, 10.08, 24.231], [-2.853, 12.773, 24.231], [-3.961, 10.464, 24.231], [-8.023, 12.004, 24.231], [-9.132, 9.695, 24.231], [-5.438, 12.388, 24.231], [-10.609, 11.619, 24.231], [-6.915, 14.312, 24.231], [-12.086, 13.543, 24.231], [-13.194, 11.234, 24.231], [-9.501, 13.928, 24.231], [-14.672, 13.158, 24.231], [-10.978, 15.851, 24.231]]}, "structure_relaxed_by_DFT": {"cell_angstrom": [[4.802, 5.002, 0.0], [-9.603, 5.002, 0.0], [0.0, 0.0, 29.731]], "elements": ["F", "F", "F", "F", "F", "F", "F", "F", "F", "Al", "Al", "Al", "Al", "Al", "Al", "F", "F", "F", "F", "F", "F", "F", "F", "F", "F", "F", "F", "F", "F", "F", "F", "F", "F", "Al", "Al", "Al", "Al", "Al", "Al", "F", "F", "F", "F", "F", "F", "F", "F", "F", "F", "F", "F", "F", "F", "F", "F", "F", "F", "Al", "Al", "Al", "Al", "Al", "Al", "F", "F", "F", "F", "F", "F", "F", "F", "F", "Cu", "Cu", "Cu", "Cu", "Cu", "Cu", "Cu", "Cu", "Cu", "Cu", "Cu", "Cu", "Cu", "Cu", "Cu", "Cu", "Cu", "Cu", "Cu", "Cu", "Cu", "Cu", "Cu", "Cu", "Cu", "Cu", "Cu", "Cu", "Cu", "Cu", "Cu", "Cu", "Cu", "Cu", "Cu", "Cu", "Cu", "Cu", "Cu", "Cu", "Cu", "Cu", "Cu", "Cu", "Cu", "Cu", "Cu", "Cu", "Cu", "Cu", "Cu", "Cu"], "positions_angstrom": [[-1.917, 7.201, 5.5], [-6.719, 7.201, 5.5], [-1.917, 2.199, 5.5], [-3.512, 5.631, 6.813], [-8.314, 5.631, 6.813], [1.29, 5.631, 6.813], [-3.908, 8.175, 6.856], [0.893, 3.173, 6.856], [-3.908, 3.173, 6.856], [-4.8, 9.586, 7.382], [0.002, 4.584, 7.382], [-4.8, 4.584, 7.382], [-2.433, 7.102, 7.082], [-7.235, 7.102, 7.082], [-2.433, 2.1, 7.082], [-6.246, 3.596, 7.564], [3.357, 3.596, 7.564], [-1.445, 3.596, 7.564], [-1.032, 5.992, 7.54], [-5.834, 5.992, 7.54], [-1.032, 0.99, 7.54], [-2.861, 7.006, 8.924], [-7.662, 7.006, 8.924], [-2.861, 2.004, 8.924], [-4.255, 9.516, 9.027], [0.547, 4.514, 9.027], [-4.255, 4.514, 9.027], [-0.957, 7.931, 10.357], [-5.759, 7.931, 10.357], [-0.957, 2.928, 10.357], [-1.443, 5.43, 10.357], [-6.245, 5.43, 10.357], [3.358, 5.43, 10.357], [-2.401, 6.913, 10.707], [-7.202, 6.913, 10.707], [-2.401, 1.911, 10.707], [-4.802, 9.414, 10.707], [0.0, 4.412, 10.707], [-4.802, 4.412, 10.707], [-3.358, 8.388, 11.065], [1.444, 3.386, 11.066], [-3.358, 3.386, 11.066], [-3.839, 5.898, 11.064], [-8.642, 5.899, 11.063], [0.963, 5.899, 11.064], [-5.264, 4.319, 12.475], [-5.259, 9.319, 12.48], [-0.46, 4.317, 12.477], [-1.875, 6.814, 12.405], [-6.684, 6.808, 12.408], [-1.869, 1.815, 12.404], [-3.412, 5.311, 13.872], [-8.217, 5.306, 13.896], [1.391, 5.317, 13.861], [-3.852, 7.72, 13.865], [0.945, 2.717, 13.869], [-3.848, 2.723, 13.853], [-4.838, 9.221, 14.293], [-0.026, 4.229, 14.286], [-4.832, 4.224, 14.28], [-2.398, 6.739, 14.077], [-7.204, 6.736, 14.082], [-2.394, 1.74, 14.074], [-1.5, 8.174, 14.543], [-6.31, 8.172, 14.541], [-1.496, 3.173, 14.55], [-1.07, 5.702, 14.576], [-5.872, 5.699, 14.579], [-1.075, 0.695, 14.581], [-4.343, 9.102, 15.906], [0.503, 4.145, 15.888], [-4.311, 4.116, 15.884], [-6.44, 10.247, 18.084], [-2.733, 12.921, 18.068], [-3.824, 10.655, 18.072], [-7.903, 12.155, 18.062], [-9.015, 9.865, 18.049], [-5.359, 12.524, 18.07], [-10.521, 11.767, 18.07], [-6.804, 14.473, 18.096], [-11.966, 13.699, 18.088], [-13.062, 11.41, 18.07], [-9.397, 14.086, 18.05], [-14.577, 13.307, 18.045], [-10.878, 16.019, 18.067], [-5.253, 11.059, 20.098], [-6.362, 8.755, 20.084], [-2.672, 11.444, 20.106], [-6.737, 12.985, 20.098], [-7.856, 10.667, 20.093], [-4.152, 13.367, 20.079], [-9.319, 12.603, 20.079], [-10.421, 10.29, 20.094], [-10.789, 14.527, 20.086], [-11.904, 12.216, 20.106], [-8.224, 14.905, 20.09], [-13.389, 14.137, 20.083], [-14.487, 11.835, 20.085], [-4.085, 11.868, 22.125], [-5.194, 9.56, 22.125], [-6.302, 7.251, 22.125], [-5.563, 13.792, 22.125], [-6.671, 11.484, 22.125], [-7.779, 9.175, 22.125], [-8.148, 13.408, 22.125], [-9.256, 11.099, 22.125], [-9.626, 15.331, 22.125], [-10.734, 13.023, 22.125], [-11.842, 10.714, 22.125], [-12.211, 14.947, 22.125], [-13.319, 12.638, 22.125], [-6.548, 10.073, 24.181], [-2.854, 12.766, 24.181], [-3.962, 10.458, 24.181], [-8.025, 11.997, 24.181], [-9.133, 9.688, 24.181], [-5.44, 12.381, 24.181], [-10.611, 11.612, 24.181], [-6.917, 14.305, 24.181], [-12.088, 13.536, 24.181], [-13.196, 11.227, 24.181], [-9.503, 13.921, 24.181], [-14.674, 13.151, 24.181], [-10.98, 15.844, 24.181]]}, "run_times": ["search of a film's placings with PET-MAD (124 atoms): 64 s on 16 vCPUs (AMD EPYC).", "r²SCAN+rVV10 relaxation of a slab, 5 runs (52 to 124 atoms): 44 to 290 s each on 16 vCPUs (AMD EPYC, Intel Xeon).", "r²SCAN+rVV10 levels of a slab (124 atoms): 129 s on 16 vCPUs (Intel Xeon)."]}